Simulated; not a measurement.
{"formula": "Y4RhSn", "space_group": "C2/c", "property": "a calculation that gave no result", "of": {"calculation": "the spins' linear response", "settings": {"transition": "Curie", "functional": "r2SCAN"}}, "method": {"name": "the spins' linear response, for the crystal as relaxed in r²SCAN", "program": "dft"}, "caution": "The crystal's structure or ground state is in some doubt; see the notes after the results.", "structure": {"cell": {"a": 8.954, "b": 13.604, "c": 6.134, "beta": 116.78}, "sites": [["Y", "8f", 0.1134, 0.1766, 0.0749], ["Y", "8f", 0.2184, 0.4318, 0.3281], ["Rh", "4e", 0, 0.0008, 0.25], ["Sn", "4e", 0, 0.6269, 0.25]], "relaxed_in": "r²SCAN", "starting_structure": "a calculated one from the Alexandria database"}, "ground_state": {"method": "r²SCAN", "program": "dft", "energy_above_hull_meV_per_atom": 91, "magnetic_order": "ferromagnetic", "kind_of_order_is_decided_in_this_method": false}, "notes_on_the_results": {"notes": ["The calculation in r²SCAN gave no ordering temperature. In this calculation the order doesn't hold, since some of its spins turn over or die, so there are no values.", "The remaining notes are on the crystal's structure and ground state.", "The magnetic order is undecided, since a rougher run with opposed spins, which are slight within the atomic spheres, ended near or below parallel spins and wasn't followed up. DFT often gives a metal weak moments that the real one lacks, so this one's may not be real."]}, "run_times": {"this_calculation": ["r²SCAN single point (12 atoms, 54 k-points, spin-polarised, light settings): 2.0 min on 4 vCPUs (Intel Xeon)."]}}